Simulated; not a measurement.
{"step": "CH3C(C)C(CH3)CO* → CH2C(C)C(CH3)CO* + H*", "face": "Ru(10-15)", "about": "Part of a network of reactions for the thermal atomic layer deposition of Ru on itself. The slab was cut from the crystal at rev-vdW-DF2's lattice (a = 2.711, c = 4.276 Å), and is 7.2 Å thick, with its lowest 50% of atoms held. It has narrow (0001) terraces, between steps of both close-packed sorts. In rev-vdW-DF2's tests of this slab with Cl, CO and an adatom, a finer k-mesh than the energies' moved an energy of adsorption by up to 0.01 eV (0.6%), a wider cell (where the site was the same) by 0.01 eV (0.6%), and more held layers by 0.13 eV (7.0%), where the percentages are of those energies' mean size.", "method": "Plane-wave PAW DFT in our DFT code. rev-vdW-DF2 made the structures and vibrations, from starts that learned potentials proposed, and r²SCAN+rVV10, optB88-vdW and RPBE are single points on those structures. optB88-vdW is close kin to rev-vdW-DF2, so their agreement shows little, and RPBE has no dispersion, so it binds large fragments too weakly. A star marks what is adsorbed. Each fragment is alone in its cell on a clean face, where a film that grows is crowded and rough. Energies are electronic, with no zero-point energy unless they say so. The slab is Ru80, with its lowest 40 atoms held, in a cell of 1.35 nm² by 25 Å, with a dipole correction. Its k-mesh is 2×2 shifted for structures and 3×3 for energies, which are extrapolated from a Gaussian smearing of 0.2 eV. Each energy had a search for lower electronic states. rev-vdW-DF2's also tested for a magnet, and the other methods have spin only where it found one. Wavenumbers are with the slab held still, so by the reduced mass the stretch of a bond to one of its atoms is too low, by up to about half where that atom is much the lighter. Reactants and products are each at their lowest found, and apart, from runs that aren't among those timed here. Atoms count as bonded within 1.22 times the sum of their covalent radii plus 0.1 Å, and hollows of different stacking aren't told apart.", "search": "The learned potential PET-MAD began 18 scans and 40 guesses with the bonds half made, and refined the lowest, which it also tried at 24 other places. Another learned potential climbed from 32 copies of the lowest tops. DFT tried 1 of the lowest paths, and a lower one may exist. Moves between sites and conformers are taken to be faster than the step. One calculator jumped between all these structures, which is the likely cause of any warning on its trajectory's energy.", "known_errors": ["Against 15 barriers of small molecules on Ru, Rh, Ir and NiAl, derived from measurements (three are those of functionals that match molecular beams, one of them RPBE), the mean absolute error was 0.41 eV (46% of the mean size) in rev-vdW-DF2, 0.50 (55%) in r²SCAN+rVV10, 0.35 (39%) in optB88-vdW and 0.16 (18%) in RPBE. On average rev-vdW-DF2 put the 7 from the gas 0.56 eV (77%) too low, the 5 splittings on the surface 0.29 eV (31%) too low and the 3 recombinations 0.28 eV (22%) too high. In rev-vdW-DF2, 29 differences between them of over 0.2 eV (0.87 on average) were 58% off, and 86% had the right sign. So rev-vdW-DF2 missed our pass mark (0.2 eV and 25%, with differences under 50% off and 85% right in sign). RPBE met it. Trends between faces are barely tested. No measured case had a halogen, a precursor or a large ligand, or was on Mo or a silicide.", "A random 162 steps were searched again on PET-MAD alone, about three times as hard and from another seed. In rev-vdW-DF2 its top was over 0.1 eV lower (about 14% of a typical barrier) in 24, and that much higher in 11. Only 10 of the lower ones were converged saddles that lead to the products, and those were at most 0.5 eV lower.", "As a test of the program alone, VASP made r²SCAN+rVV10 single points on the same structures for 1099 steps of smaller fragments without spin. Its barriers differed from our DFT code's by a mean 0.004 eV (0.6% of their mean size), and by at most 0.03."], "outcome": "The top is a saddle that was converged on DFT's forces, with a negative curvature along its mode. DFT relaxations from its two sides gave the structures before and after it. Those could stop at 0.05 eV/Å, so either may be a shelf and no true minimum.", "top_above_the_reactants_eV": {"rev-vdW-DF2": 0.11, "r²SCAN+rVV10": 0.07, "optB88-vdW": 0.21, "RPBE": 0.24, "range": "0.17 eV, 108% of their mean size (0.14 eV without RPBE)"}, "reaction_energy_eV": {"rev-vdW-DF2": -0.57, "r²SCAN+rVV10": -0.66, "optB88-vdW": -0.5, "RPBE": -0.44, "range": "0.22 eV, 41% of their mean size (0.16 eV without RPBE)", "signs": "agree"}, "rates": {"about": "By transition-state theory, at kT/h over the highest in free energy of the top and the two sides, with no tunnelling, diffusion or count of equivalent paths. Where two fragments meet, a constant is per site, and is to be multiplied by both coverages. The adsorbate's atoms vibrate harmonically on a rigid slab, with imaginary modes and those under 50 cm⁻¹ raised to that, which understates the entropy of what is loosely bound.", "°C": [200, 300, 400], "forward": {"rev-vdW-DF2_zero_point_change_to_the_top_eV": -0.13, "rev-vdW-DF2_prefactor_over_the_top_at_300_°C_per_s": "1.8e+12", "log10_rate_constant_per_s": {"rev-vdW-DF2": [12.4, 12.4, 12.4], "r²SCAN+rVV10": [12.8, 12.8, 12.7], "optB88-vdW": [11.4, 11.5, 11.7], "RPBE": [11.1, 11.3, 11.5], "range": [1.7, 1.5, 1.2], "range_without_RPBE": [1.4, 1.3, 1.0]}}, "backward": {"rev-vdW-DF2_zero_point_change_to_the_top_eV": 0.0, "rev-vdW-DF2_prefactor_over_the_top_at_300_°C_per_s": "7.9e+12", "log10_rate_constant_per_s": {"rev-vdW-DF2": [5.7, 7.0, 7.9], "r²SCAN+rVV10": [5.0, 6.4, 7.4], "optB88-vdW": [5.3, 6.6, 7.6], "RPBE": [5.8, 7.0, 7.9], "range": [0.8, 0.6, 0.5], "range_without_RPBE": [0.7, 0.6, 0.5]}}}, "in_rev-vdW-DF2": {"apart": {"CH3C(C)C(CH3)CO*": "C to 3 Ru; C to 1 Ru; C to 2 Ru; O to 2 Ru", "CH2C(C)C(CH3)CO*": "C to 3 Ru; C to 1 Ru (×3); C to 2 Ru; O to 2 Ru", "H*": "H to 2 Ru"}, "along_the_path": {"before": {"eV_against_the_top_on_the_structures_mesh": -0.13, "parting_C3–H6_Å": 1.16, "bonded": "C to 3 Ru; C to 1 Ru (×2); H to 1 Ru; C to 2 Ru; O to 2 Ru"}, "top": {"eV_against_the_top_on_the_structures_mesh": 0.0, "parting_C3–H6_Å": 1.44, "bonded": "C to 3 Ru; C to 1 Ru (×3); H to 1 Ru; C to 2 Ru; O to 2 Ru"}, "after": {"eV_against_the_top_on_the_structures_mesh": -0.59, "parting_C3–H6_Å": 2.86, "bonded": "C to 3 Ru; C to 1 Ru (×3); H to 3 Ru; C to 2 Ru; O to 2 Ru"}}, "at_the_top": {"bonds_to_the_slab_Å": {"C1–Ru(s)": [1.99, 2.04, 2.06], "C2–Ru(s)": [2.38], "C3–Ru(s)": [2.31], "H6–Ru(s)": [1.75], "C7–Ru(s)": [2.19], "C12–Ru(s)": [2.08, 2.17], "O13–Ru(s)": [2.14, 2.25]}, "own_bonds_Å": {"C1–C2": 1.47, "C2–C3": 1.47, "C2–C7": 1.46, "C7–C8": 1.5, "C7–C12": 1.45, "C12–O13": 1.35}, "bader_charge_e": -1.27, "bader_charges_e": {"C1": -0.48, "C2": -0.07, "C3": -0.1, "C7": -0.09, "C8": 0.04, "C12": 0.34, "O13": -1.03}, "work_function_eV": {"clean": 4.87, "with_it": 4.4}, "d_band_centre_of_the_bonded_atoms_when_clean_eV": -1.44, "largest_move_of_a_slab_atom_Å": 0.14, "wavenumbers_cm-1": "847i 119 136 162 223 252 273 324 330 354 360 420 453 478 501 576 618 630 784 905 916 1000 1030 1076 1114 1143 1236 1289 1326 1355 1397 1429 1432 1667 2922 2983 2990 3027 3064", "structure_Å": "C1 0.00 0.00 -0.05; C2 0.90 0.14 1.10; C3 1.36 -1.03 1.84; H4 1.86 -0.83 2.79; H5 0.60 -1.82 1.93; H6 2.25 -2.00 1.26; C7 1.09 1.54 1.50; C8 1.45 1.96 2.90; H9 1.65 3.04 2.93; H10 2.35 1.44 3.26; H11 0.62 1.75 3.59; C12 0.57 2.44 0.49; O13 0.36 3.75 0.70; Ru(s) 0.48 -1.24 -1.53; Ru(s) 0.17 1.58 -1.36; Ru(s) -1.95 -0.09 -0.63; Ru(s) 2.69 -0.92 -0.04; Ru(s) 2.54 1.79 -0.12; Ru(s) -0.17 4.24 -1.44; Ru(s) 2.18 4.49 -0.15"}}, "run_times": ["a search for a fragment's poses with the learned potential PET-MAD (93 atoms): 1,444 s on 16 vCPUs (Intel Xeon).", "a search for a step's saddles with the learned potential PET-MAD (93 atoms): 983 s on 16 vCPUs (AMD EPYC).", "rev-vdW-DF2 search for a saddle and its ends in our DFT code, with the learned potential PET-MAD choosing the steps (93 atoms): 1,262 s on 16 vCPUs (Intel Xeon).", "rev-vdW-DF2 relaxation of a slab in our DFT code (80 atoms): 45 s on 16 vCPUs (AMD EPYC).", "rev-vdW-DF2 single point on a slab in our DFT code, with a search for lower electronic states, 3 runs (80 to 93 atoms): 31 to 874 s each on 16 vCPUs (AMD EPYC, Intel Xeon).", "r²SCAN+rVV10 single point on a slab in our DFT code, with a search for lower electronic states, 2 runs (80 to 93 atoms): 170 to 240 s each on 16 vCPUs (AMD EPYC).", "optB88-vdW single point on a slab in our DFT code, with a search for lower electronic states, 2 runs (80 to 93 atoms): 45 to 138 s each on 16 vCPUs (AMD EPYC, Intel Xeon).", "RPBE single point on a slab in our DFT code, with a search for lower electronic states, 2 runs (80 to 93 atoms): 39 to 130 s each on 16 vCPUs (AMD EPYC, Intel Xeon).", "searches for saddles and their ends with a learned potential, and not DFT (93 atoms): 28 s on one shared H100.", "rev-vdW-DF2 force constants of an adsorbate by finite differences in our DFT code, 3 runs (93 atoms): 752 to 1,405 s each on 16 vCPUs (AMD EPYC, Intel Xeon)."]}